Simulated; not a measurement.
{"material": "amorphous SiO₂/largely crystalline HfO₂ with an oxide layer of 50% Cs and 50% Sc", "family": "dipole layers between amorphous silica and largely crystalline hafnia", "design": {"dopant": "Cs", "codopant": "Sc", "share": 50}, "added_cations_1e14_per_cm2": {"Cs": 3.63, "Sc": 3.63}, "method": "Learned potentials made this structure. NEP89 quenched the two films, and PET-MAD relaxed them, and then, with every mass set to 25 u, melted the middle of the stack at 5000 K, held it at 3200 K for 4.5 ps, cooled it to 1400 K in 9 ps and then to 100 K, and relaxed it. r²SCAN at 500 eV (PAW, Γ point, dipole correction) then relaxed it for up to 12 steps, towards 0.12 eV/Å. Atoms tagged 0 stayed where the potentials put them, and those tagged 2 moved as one body. The undoped stacks' and crystalline oxides' values were calculated beforehand in the DFT code, with the same PAW files. A threshold shift is the vacuum step of a blank, which is the same stack with a layer of HfO₂, less this stack's.", "check_against_measurements": "This method missed its check: for six elements, differences between mean shifts were 0.32 V off, where 0.25 was allowed and predicting no change gives 0.44. That supports a large change's direction, and not its size. The other quantities are unchecked. No measured shift was compared for Cs. Measured with Sc alone, in other stacks: −0.05 V for a whole film of its oxide, with fixed charge taken out (Adachi et al., ECS Transactions 11(4), 157, 2007).", "limits": "There is no silicon channel, gate metal or fixed charge, and the layer was put at the interface by hand. The potentials have no explicit long-range electrostatics. PET-MAD's energies favour large dipoles more than r²SCAN's do, so it probably exaggerates differences between layers. The slab's free faces can set its gap. The melt's height is fixed by an assumed volume for each oxide, which the added thickness mostly repeats.", "note": "This is one small glass. Its step scatters from glass to glass by 0.6 to 1.2 V, depending on the layer, so only the mean of many is a prediction. A state's shares are as the DFT code divides it among the atoms, and another division would give other shares.", "zero_of_the_shifts": "The blank only adds HfO₂ to HfO₂, which should shift nothing, yet its vacuum step lies 0.26 ± 0.05 V from that of the stack with no layer, for an unknown cause. So the zero of these shifts is unsure by about that much, and those from the blank were mostly more negative than the measured ones.", "threshold_shift_of_all_cells_V": {"mean": -1.004, "standard_error": 0.094, "cells": 127, "mean_from_the_stack_with_no_layer": -0.738}, "r2SCAN": {"vacuum_step_hafnia_less_silica_eV": 0.385, "slab_gap_eV": 3.241, "highest_filled_state_shares": {"O": 0.94, "Si": 0.0, "Hf": 0.04, "Cs": 0.0, "Sc": 0.02}, "lowest_empty_state_shares": {"O": 0.7, "Si": 0.17, "Hf": 0.01, "Cs": 0.1, "Sc": 0.02}, "threshold_shift_V": -2.384, "largest_force_left_eV_per_angstrom": 0.12, "dopants": {"Cs": {"effective_coordination_number": 4.93, "oxygen_bond_angstrom": 3.048, "share_of_its_oxygens_on_Si": 0.47, "share_of_its_oxygens_on_Hf": 0.53}, "Sc": {"effective_coordination_number": 4.91, "oxygen_bond_angstrom": 2.068, "share_of_its_oxygens_on_Si": 0.06, "share_of_its_oxygens_on_Hf": 0.94}}, "Si_O_Si_bridges": 47, "oxygens_on_one_Si": 2, "O_O_bonds": 0}, "HSE06_on_that_structure": {"vacuum_step_hafnia_less_silica_eV": 0.341, "slab_gap_eV": 4.136}, "structure_from_the_learned_potentials": {"cell_angstrom": [10.5, 10.5, 30.0], "elements": "O O O O Si O O Si O O O Si O O Si O O Si O O O O O O O O O O Si O Si O Si O O Si O Si O O O O Si O Si O O Si O O Si Si Si O O Si O O O O O Si Si O Si Si O Si Si Si O O O O O O O O O O O Hf Hf O Hf Hf O O O O O O O O O O O O O Hf O Hf O Hf O O O Hf O O O O Hf O O O O O Hf O Hf O Hf Hf Hf Hf Hf Hf Hf Hf O O O Hf Hf O O Hf O O O Hf O Hf Cs O Cs O Sc Sc O O Sc O O Cs O Cs O Sc", "tags": "1011110101001111001100110100100110001000100101010101011100000001010010011121111122212121112221212222221212111222111122121121111121221222222211121111111111111111", "positions_angstrom": [[1.117, 1.885, 10.138], [8.316, 8.392, 5.617], [4.09, 3.969, 11.865], [0.729, 0.191, 12.153], [1.072, 1.749, 11.757], [8.535, 4.62, 12.739], [6.318, 6.711, 5.439], [4.028, 2.334, 11.733], [1.421, 1.264, 5.693], [6.437, 0.595, 10.43], [6.534, 1.057, 6.118], [5.37, 5.598, 6.13], [4.458, 9.377, 10.499], [4.419, 5.073, 9.654], [8.896, 7.593, 11.003], [10.429, 2.77, 12.332], [9.181, 1.003, 5.759], [1.27, 0.757, 8.99], [7.24, 10.439, 12.954], [5.296, 1.726, 12.529], [0.269, 9.429, 5.893], [5.67, 9.144, 5.925], [8.061, 7.122, 12.306], [3.222, 7.408, 9.313], [2.613, 5.385, 7.734], [6.38, 5.251, 11.46], [7.86, 4.992, 8.295], [8.038, 2.604, 7.475], [4.796, 5.275, 11.199], [3.978, 0.631, 5.894], [2.709, 4.539, 6.349], [9.286, 6.3, 10.12], [3.594, 8.037, 10.766], [3.137, 3.019, 6.647], [5.168, 0.045, 8.191], [8.206, 8.943, 8.518], [1.182, 9.814, 9.742], [0.126, 0.5, 6.276], [1.202, 4.577, 5.757], [2.591, 0.856, 8.063], [2.538, 2.052, 12.385], [9.595, 8.329, 7.939], [6.825, 8.054, 6.2], [4.233, 6.78, 11.622], [2.78, 1.459, 6.562], [4.047, 1.54, 10.28], [8.992, 4.563, 5.955], [7.262, 5.742, 12.759], [10.44, 6.802, 5.965], [4.621, 3.87, 17.114], [10.389, 5.257, 6.438], [0.966, 9.334, 11.269], [3.793, 6.082, 8.574], [7.833, 2.269, 11.837], [9.307, 3.753, 10.221], [6.74, 1.039, 11.986], [3.939, 5.173, 5.462], [8.042, 10.459, 7.952], [7.034, 8.044, 7.829], [0.086, 0.824, 7.888], [4.993, 6.322, 7.531], [9.786, 8.22, 6.324], [7.77, 4.099, 6.945], [8.16, 8.731, 10.112], [9.235, 4.966, 9.164], [5.002, 0.264, 9.789], [6.305, 4.276, 6.287], [5.329, 0.082, 6.568], [8.973, 3.374, 11.762], [7.97, 1.132, 6.84], [10.423, 5.112, 8.072], [2.306, 8.492, 11.672], [3.685, 8.468, 19.148], [10.158, 3.423, 20.955], [5.892, 6.981, 24.507], [6.724, 6.663, 17.103], [2.189, 3.537, 20.579], [6.635, 7.1, 20.234], [10.402, 1.87, 18.926], [0.902, 8.296, 18.336], [8.655, 1.73, 22.745], [1.935, 8.726, 24.133], [4.521, 10.478, 23.034], [2.662, 1.757, 18.813], [9.768, 3.48, 23.034], [5.422, 7.527, 18.443], [5.933, 5.224, 22.551], [2.108, 4.943, 18.466], [7.066, 4.435, 18.656], [1.798, 6.891, 20.403], [8.334, 6.976, 24.56], [3.082, 10.477, 24.558], [3.406, 5.228, 22.746], [4.88, 3.488, 20.831], [0.641, 6.979, 24.505], [8.895, 3.366, 17.134], [5.892, 3.477, 24.509], [0.684, 8.726, 22.548], [3.082, 3.477, 24.561], [1.934, 5.227, 24.133], [8.333, 10.477, 24.558], [7.187, 8.726, 24.135], [8.919, 9.939, 16.625], [1.935, 1.725, 24.134], [1.988, 10.336, 20.317], [0.683, 5.228, 22.547], [5.641, 9.522, 18.001], [8.026, 8.619, 20.646], [4.104, 6.867, 16.988], [3.405, 1.729, 22.745], [8.657, 8.727, 22.744], [8.654, 5.228, 22.743], [3.638, 3.679, 19.081], [7.596, 1.783, 18.762], [7.477, 3.341, 20.845], [9.649, 5.153, 18.902], [8.333, 3.479, 24.561], [5.933, 1.719, 22.552], [3.808, 0.037, 19.221], [0.682, 1.718, 22.549], [8.404, 5.312, 17.171], [4.654, 0.288, 20.915], [7.185, 1.726, 24.136], [0.789, 8.664, 20.4], [7.466, 10.418, 17.918], [6.291, 5.034, 20.436], [8.97, 3.249, 19.288], [6.282, 1.69, 20.482], [4.52, 3.478, 23.038], [1.175, 1.796, 20.37], [3.082, 6.977, 24.559], [5.933, 8.725, 22.551], [9.777, 10.044, 20.895], [9.771, 10.478, 23.032], [7.185, 5.227, 24.136], [3.405, 8.727, 22.744], [0.642, 3.479, 24.503], [4.52, 6.979, 23.035], [5.893, 10.478, 24.507], [0.641, 10.478, 24.505], [6.308, 5.992, 14.005], [6.439, 2.852, 17.261], [9.664, 7.313, 20.926], [9.771, 6.978, 23.032], [1.241, 2.829, 16.508], [8.325, 8.557, 18.681], [8.902, 1.416, 14.692], [9.61, 6.596, 16.242], [5.449, 5.56, 15.971], [0.84, 5.105, 20.304], [5.115, 1.859, 18.806], [6.964, 4.297, 15.926], [2.509, 6.913, 18.454], [10.27, 8.292, 11.557], [7.139, 10.349, 20.221], [5.563, 9.152, 14.7], [4.635, 5.653, 19.411], [0.607, 6.246, 13.732], [6.628, 1.083, 16.432], [9.712, 8.294, 17.28]]}, "structure_after_r2SCAN": {"cell_angstrom": [10.5, 10.5, 30.0], "elements": "O O O O Si O O Si O O O Si O O Si O O Si O O O O O O O O O O Si O Si O Si O O Si O Si O O O O Si O Si O O Si O O Si Si Si O O Si O O O O O Si Si O Si Si O Si Si Si O O O O O O O O O O O Hf Hf O Hf Hf O O O O O O O O O O O O O Hf O Hf O Hf O O O Hf O O O O Hf O O O O O Hf O Hf O Hf Hf Hf Hf Hf Hf Hf Hf O O O Hf Hf O O Hf O O O Hf O Hf Cs O Cs O Sc Sc O O Sc O O Cs O Cs O Sc", "tags": "1011110101001111001100110100100110001000100101010101011100000001010010011121111122212121112221212222221212111222111122121121111121221222222211121111111111111111", "positions_angstrom": [[1.232, 1.89, 10.121], [8.316, 8.392, 5.617], [4.189, 3.978, 11.848], [0.926, 0.152, 12.09], [1.246, 1.716, 11.733], [8.798, 4.588, 12.584], [6.318, 6.711, 5.439], [4.178, 2.338, 11.735], [1.421, 1.264, 5.693], [6.529, 0.558, 10.443], [6.534, 1.057, 6.118], [5.37, 5.598, 6.13], [4.525, 9.377, 10.491], [4.486, 5.093, 9.644], [8.932, 7.584, 11.012], [10.592, 2.716, 12.279], [9.181, 1.003, 5.759], [1.27, 0.757, 8.99], [7.362, 10.374, 12.957], [5.46, 1.761, 12.516], [0.269, 9.429, 5.893], [5.67, 9.144, 5.925], [8.11, 7.081, 12.307], [3.268, 7.409, 9.317], [2.613, 5.385, 7.734], [6.497, 5.196, 11.472], [7.86, 4.992, 8.295], [8.038, 2.604, 7.475], [4.921, 5.272, 11.183], [3.978, 0.631, 5.894], [2.709, 4.539, 6.349], [9.297, 6.29, 10.11], [3.694, 8.025, 10.763], [3.137, 3.019, 6.647], [5.168, 0.045, 8.191], [8.206, 8.943, 8.518], [1.192, 9.793, 9.695], [0.126, 0.5, 6.276], [1.202, 4.577, 5.757], [2.591, 0.856, 8.063], [2.69, 2.04, 12.39], [9.595, 8.329, 7.939], [6.825, 8.054, 6.2], [4.385, 6.788, 11.601], [2.78, 1.459, 6.562], [4.163, 1.554, 10.28], [8.992, 4.563, 5.955], [7.495, 5.598, 12.73], [10.44, 6.802, 5.965], [6.042, 3.096, 17.143], [10.389, 5.257, 6.438], [1.046, 9.278, 11.222], [3.793, 6.082, 8.574], [8.004, 2.187, 11.806], [9.392, 3.695, 10.139], [6.88, 0.993, 12.01], [3.939, 5.173, 5.462], [8.042, 10.459, 7.952], [7.034, 8.044, 7.829], [0.086, 0.824, 7.888], [4.993, 6.322, 7.531], [9.786, 8.22, 6.324], [7.77, 4.099, 6.945], [8.178, 8.707, 10.107], [9.235, 4.966, 9.164], [5.09, 0.262, 9.804], [6.305, 4.276, 6.287], [5.329, 0.082, 6.568], [9.14, 3.28, 11.696], [7.97, 1.132, 6.84], [10.423, 5.112, 8.072], [2.37, 8.427, 11.624], [5.144, 7.69, 19.228], [11.672, 2.622, 20.93], [7.48, 6.174, 24.511], [8.105, 5.896, 17.155], [3.702, 2.723, 20.604], [8.151, 6.312, 20.267], [11.901, 1.113, 18.884], [2.381, 7.509, 18.339], [10.243, 0.923, 22.748], [3.523, 7.92, 24.137], [6.109, 9.671, 23.038], [4.15, 0.963, 18.802], [11.357, 2.673, 23.038], [6.884, 6.755, 18.555], [7.521, 4.418, 22.555], [3.584, 4.138, 18.496], [8.508, 3.65, 18.642], [3.306, 6.081, 20.421], [9.922, 6.169, 24.563], [4.671, 9.67, 24.561], [4.994, 4.421, 22.749], [6.416, 2.692, 20.843], [2.23, 6.173, 24.509], [10.215, 2.584, 17.052], [7.48, 2.67, 24.512], [2.273, 7.919, 22.552], [4.671, 2.67, 24.565], [3.522, 4.42, 24.137], [9.922, 9.67, 24.561], [8.775, 7.92, 24.138], [10.374, 9.2, 16.599], [3.523, 0.918, 24.137], [3.516, 9.565, 20.346], [2.271, 4.421, 22.551], [7.095, 8.756, 18.076], [9.569, 7.833, 20.666], [5.511, 6.164, 17.083], [4.994, 0.922, 22.748], [10.245, 7.92, 22.748], [10.242, 4.422, 22.747], [5.121, 2.866, 19.116], [9.088, 1.008, 18.733], [9.014, 2.569, 20.827], [11.113, 4.357, 18.824], [9.922, 2.672, 24.564], [7.521, 0.912, 22.555], [5.318, -0.755, 19.26], [2.27, 0.912, 22.553], [9.769, 4.562, 17.146], [6.218, -0.509, 20.918], [8.774, 0.919, 24.139], [2.348, 7.873, 20.414], [8.932, 9.641, 17.94], [7.795, 4.244, 20.451], [10.462, 2.477, 19.253], [7.814, 0.914, 20.482], [6.108, 2.672, 23.041], [2.665, 1.004, 20.354], [4.671, 6.17, 24.562], [7.522, 7.918, 22.554], [11.33, 9.244, 20.889], [11.359, 9.672, 23.036], [8.774, 4.42, 24.139], [4.994, 7.921, 22.748], [2.231, 2.672, 24.507], [6.109, 6.172, 23.038], [7.481, 9.672, 24.51], [2.23, 9.671, 24.509], [6.754, 5.589, 14.116], [7.893, 2.099, 17.253], [11.205, 6.518, 20.918], [11.359, 6.171, 23.036], [2.59, 2.014, 16.478], [9.801, 7.772, 18.678], [9.805, 0.634, 14.525], [10.946, 5.884, 16.198], [6.701, 4.81, 16.095], [2.349, 4.299, 20.308], [6.615, 1.11, 18.827], [8.308, 3.615, 15.856], [3.97, 6.117, 18.478], [10.316, 8.288, 11.528], [8.705, 9.577, 20.218], [6.454, 8.608, 14.993], [6.124, 4.876, 19.454], [1.105, 5.751, 13.489], [7.992, 0.285, 16.482], [11.18, 7.551, 17.282]]}, "run_times": ["melt and quench of 2 cells with the learned potential PET-MAD, 64 runs (160 atoms): 2,066 to 4,854 s each on 4 vCPUs (AMD EPYC, Intel Xeon).", "r²SCAN relaxation, 127 runs (160 atoms): 124 to 1,353 s each on 16 vCPUs (AMD EPYC, Intel Xeon).", "HSE06 single point, 4 runs (160 atoms): 469 to 1,361 s each on 16 vCPUs (AMD EPYC, Intel Xeon)."]}